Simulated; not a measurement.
{"formula": "Ti3NiAl2O", "space_group": "Fd-3m", "property": "vacancy", "of": {"defect": "Ni vacancy", "charge": 0}, "method": {"name": "r²SCAN supercell, relaxed in a fixed cell", "program": "dft", "known_error": "In 25 pure metals the vacancy's energy was 0.3 eV from the measured one on average and up to 1.1 eV off; no alloy or metallic compound was checked, and of magnetic compounds only two oxides, whose O vacancies were 0.3 and 0.9 eV too high."}, "notes": ["It is in a supercell of 56 atoms that repeats every 8.0 Å.", "In the compound the chemical potential of Ni is at most its element's, and wherever it is lower, the vacancy costs less by as much."], "caution": "Some of these results are doubtful; see the notes after them.", "values": {"formation_energy_with_its_atom_put_in_its_element_eV": 2.91, "the_same_with_no_atom_moved_eV": 3.13, "element_as": "ferromagnetic fcc Ni (space group Fm-3m)", "change_of_net_moment_muB": 0.0}, "structure": {"origin_choice": 2, "cell": {"a": 11.32}, "sites": [["Ti", "48f", 0.4395, 0.125, 0.125], ["Ni", "16c", 0, 0, 0], ["Al", "32e", 0.2076, 0.2076, 0.2076], ["O", "16d", 0.5, 0.5, 0.5]], "relaxed_in": "r²SCAN", "starting_structure": "a measured one from the Crystallography Open Database"}, "ground_state": {"method": "r²SCAN", "program": "dft", "energy_above_hull_meV_per_atom": 0, "magnetic_order": "none"}, "notes_on_the_results": {"notes": ["Relaxing moves the nearest atoms: 6 Al by 0.07 Å inwards; 6 Ti by 0.08 Å outwards.", "A learned potential (PET-OMat) finds the crystal itself ready to distort, which may be its own error, so DFT started from the undistorted crystal. Other minima weren't looked for, and one may be lower."]}, "run_times": {"this_property": ["The learned potential PET-OMat, relaxations of a supercell with a vacancy (55 atoms, 1 defect position): 1.7 min on 16 vCPUs (AMD EPYC).", "r²SCAN relaxation in a fixed cell, 2 runs (25 k-points): 18 s (55 atoms, 5 steps) and 21 s (56 atoms, 4 steps) on 16 vCPUs (AMD EPYC).", "r²SCAN single point, 5 runs: from 18 s (55 atoms, 25 k-points) to 92 s (28 atoms, 392 k-points) on 16 vCPUs (AMD EPYC), summing to 3.9 min.", "r²SCAN single point (28 atoms, 50 k-points): 17 s on 4 vCPUs (AMD EPYC).", "Together these used 1.7 vCPU-hours.", "Its runs, timed or not, include those on the perfect crystal, but not any shared ones behind its element's energy."]}}